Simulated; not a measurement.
{"formula": "HgCd3S4", "space_group": "P-43m", "property": "Bader charges", "method": {"name": "r²SCAN+rVV10, with Bader's analysis of the density", "program": "our DFT code", "known_error": "In our tests on over 100 crystals, our DFT code's and VASP's mean charges of an element differed by 0.01 e in the median, and by about 0.3 e at most, in perchlorates, where our DFT code's match a calculation with all the electrons."}, "notes": ["A Bader charge is not an oxidation state: in a salt it's usually smaller, and in an alloy it also counts how the atoms share the space.", "Our own script averages the atoms' charges, and gives any maximum of the density on a bond between two like atoms of a non-metal or metalloid to those atoms.", "The values leave out spin–orbit coupling.", "The remaining notes are on the crystal's structure and ground state.", "Without spin–orbit coupling, a narrow gap in r²SCAN+rVV10 of a compound of Sb, Te, Hg or Tl can be too wide as well as too narrow."], "values": {"mean_charges_e": {"Hg": 0.59, "Cd": 0.93, "S": -0.85}, "mean_basin_volumes_Å3": {"Hg": 25.2, "Cd": 20.5, "S": 28.7}}, "structure": {"cell": {"a": 5.862}, "sites": [["Hg", "1a", 0, 0, 0], ["Cd", "3c", 0, 0.5, 0.5], ["S", "4e", 0.2518, 0.2518, 0.2518]], "relaxed_in": "r²SCAN+rVV10", "starting_structure": "a calculated one from the Alexandria database"}, "ground_state": {"method": "r²SCAN+rVV10", "program": "our DFT code", "energy_above_hull_meV_per_atom": 15, "magnetic_order": "none"}, "run_times": {"this_property": ["Our DFT code, r²SCAN+rVV10 single point with Bader charges (8 atoms, 256 k-points): 7 s on 4 vCPUs (AMD EPYC)."]}}